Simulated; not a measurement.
{"formula": "CdGeP2", "space_group": "I-42d", "property": "point defect", "of": {"defect": "C on P's site"}, "method": {"name": "HSE06 supercell at one k-point, with the atoms held where r²SCAN left them after a search in PBEsol, and corrected for its size", "program": "VASP 6.6.1, with our DFT code for the band gap and the permittivities, and pydefect 0.10.1 for the correction", "known_error": "Only two deep acceptors' levels were checked, which were 0.06 and 0.13 eV deeper than measured."}, "notes": ["Charges from +1 to −1 were calculated, in a supercell of 48 atoms whose images lie 10.6 Å apart. There, at one mean-value k-point, away from Γ, VASP relaxed eight defect structures with PBEsol, and then, with r²SCAN, the best at each charge that the defect held. A relaxation stops, often at its first step in the second functional, once it is predicted to gain under 4 meV more in the first or 8 meV in the second, and that gain is counted. One that runs out of steps may have up to 50 meV left. The size correction (after Kumagai and Oba) uses a static permittivity of 13.2 to 13.3 by axis.", "Only the nearest neighbours are listed, so longer bonds may be left out.", "A shallow level's depth isn't the hybrid's own, since the model takes its mass and permittivity from the study in r²SCAN.", "The remaining notes are on the crystal's structure and ground state.", "The gap in r²SCAN is typically 20 to 30% too narrow, by our tests."], "structure": {"cell": {"a": 5.76, "c": 10.828}, "sites": [["Cd", "4a", 0, 0, 0], ["Ge", "4b", 0, 0, 0.5], ["P", "8d", 0.2834, 0.25, 0.125]], "relaxed_in": "r²SCAN", "starting_structure": "a measured one from the Crystallography Open Database"}, "values": {"host_band_gap_eV": 1.67, "stable_charges": [0, -1], "transition_levels": [{"charges": "0/-1", "above_valence_band_eV": 0.02, "below_conduction_band_eV": 1.65, "kind": "shallow acceptor"}]}, "ground_state": {"method": "r²SCAN", "program": "our DFT code", "energy_above_hull_meV_per_atom": 0, "magnetic_order": "none"}, "notes_on_the_results": {"notes": ["VASP then ran HSE06 on two of the defect's structures and on the perfect cell, with the atoms held. Those are the states that were stable in r²SCAN or might become so, and the hybrid hasn't tested any other charge. The valence-band top is the perfect cell's highest level, moved by r²SCAN's step from its k-point to the true top, and the gap of 1.7 eV is HSE06's by our DFT code.", "As the Fermi level rises through the gap, the defect's charge goes from 0 to −1. (0/−1) is shallow: no deeper state of its hole was found, and a hydrogen-like model with a calculated band mass of 0.31 free-electron masses binds it by roughly 0.024 eV. No positive state was found to be stable in the gap.", "Counting from the valence-band top, the study from r²SCAN's energies, in the same gap, has (0/−1) shallow, about 0.024 eV from the valence-band top by a hydrogen-like model.", "At a charge of −1, it has 2 Ge at 1.96 Å and 2 Cd at 2.28 Å, where P had 2 Ge at 2.34 Å and 2 Cd at 2.56 Å."]}, "run_times": {"this_property": ["Our DFT code, r²SCAN single point (8 atoms, 75 k-points): 7 s on 4 vCPUs (Intel Xeon).", "Our DFT code, HSE06 single point with band energies (8 atoms, 75 k-points, bands at 3 k-points): 31 s on 16 vCPUs (AMD EPYC).", "Our DFT code, r²SCAN single point with band energies (8 atoms, 5×5×5 k-mesh, bands at 4 k-points): 11 s on 4 vCPUs (Intel Xeon).", "Our DFT code, r²SCAN DFPT Γ-point phonons, permittivity and Born charges with their ground state (8 atoms, 147 k-points, 256-point k-mesh for the field's response in a reduced basis): 2.2 min on 16 vCPUs (AMD EPYC).", "Our DFT code, r²SCAN DFPT permittivity and Born charges with their ground state (8 atoms, 600 k-points, 1,152-point non-uniform k-mesh for the field's response in a reduced basis): 15 min on 16 vCPUs (Intel Xeon).", "pydefect, finite-size charge corrections, 9 runs: 1 to 3 s each on 4 vCPUs, summing to 19 s.", "Its runs, timed or not, include those on the perfect crystal, and the semilocal search for the defect's structures."]}}